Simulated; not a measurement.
{"formula": "Ge2TeSe", "space_group": "R3m", "property": "point defect", "of": {"defect": "Te on Ge's site", "site": ["Ge", "3a", 0, 0, 0.17]}, "method": {"name": "r²SCAN+rVV10 supercell at one k-point, searched from several starting structures in PBEsol, corrected for its size, and set against HSE06's band edges", "program": "VASP 6.6.1, with our DFT code for the band edges and the permittivity, and pydefect 0.10.1 for the correction", "known_error": "This sort of defect wasn't checked systematically, but donors' levels deeper than 0.1 eV were 0.4 eV from measured ones on average, and anion vacancies' 0.6 eV; formation energies were 0.5 eV off for Schottky and Frenkel pairs, nearly all in halides, and a like calculation of neutral oxygen vacancies was 0.8 eV off."}, "notes": ["Charges from +2 to −2 were calculated, in a supercell of 48 atoms whose images lie 11.4 Å apart. There, at one mean-value k-point, away from Γ, VASP relaxed 18 defect structures with PBEsol, and then, with r²SCAN+rVV10, the best at each charge that the defect held. A relaxation stops, often at its first step in the second functional, once it is predicted to gain under 4 meV more in the first or 8 meV in the second, and that gain is counted. One that runs out of steps may have up to 50 meV left. The size correction (after Kumagai and Oba) uses a static permittivity of 16 to 26 by axis. Of two sites it is on the one that is lowest at a charge of +2, by 0.36 eV in PBEsol. Its other charges were started only there, and on another site its levels may differ.", "Only the nearest neighbours are listed, so longer bonds may be left out.", "The remaining notes are on the crystal's structure and ground state.", "With spin–orbit coupling a gap in r²SCAN+rVV10 is usually too narrow, so it needn't be nearer the real one than the gap without."], "caution": "Some of these results are doubtful; see the notes after them.", "structure": {"cell": {"a": 3.941, "c": 23.933}, "sites": [["Ge", "3a", 0, 0, 0], ["Ge", "3a", 0, 0, 0.17], ["Te", "3a", 0, 0, 0.5681], ["Se", "3a", 0, 0, 0.3864]], "relaxed_in": "r²SCAN+rVV10", "starting_structure": "a calculated one from the Alexandria database"}, "values": {"host_band_gap_eV": 0.45, "stable_charges": [0, -2], "further_charges_may_be_stable": true, "transition_levels": [{"charges": "0/-2", "above_valence_band_eV": 0.22, "below_conduction_band_eV": 0.23}], "formation_energy_with_fermi_level_at_valence_band_top_eV": {"0": 0.25, "-1": 0.53, "-2": 0.7}, "formation_energy_with_fermi_level_in_mid_gap_eV": 0.24, "growth_for_these_energies": {"favours_the_defect": "most", "chemical_potentials_from_elements_at_0_K_eV": {"Te": -0.07, "Ge": -0.07}, "in_equilibrium_with": ["the phases into which the crystal would decompose, in its place", "solid GeSe from Alexandria", "solid GeTe from Alexandria", "solid GeSe₂ from the Materials Project"]}, "opposite_growth": {"chemical_potentials_from_elements_at_0_K_eV": {"Te": -0.14, "Ge": 0.0}, "in_equilibrium_with": ["the phases into which the crystal would decompose, in its place", "elemental Ge", "solid GeTe from Alexandria"], "adds_to_formation_energy_eV": 0.13}, "capture_of_a_carrier": {"charge_before": -1, "captures": "hole", "zero_phonon_line_eV": 0.28, "relaxation_energy_eV": 0.3, "mean_phonon_energy_meV": 11, "huang_rhys_factor": 27.0, "classical_barrier_to_nonradiative_capture_eV": 0.0, "emission_peak_if_radiative_eV": null, "emission_width_at_300_K_eV": null}}, "ground_state": {"method": "r²SCAN+rVV10", "program": "our DFT code", "energy_above_hull_meV_per_atom": 85, "magnetic_order": "none"}, "notes_on_the_results": {"notes": ["Aligned by the mean electrostatic potential, HSE06's valence-band top lies 0.04 eV below r²SCAN+rVV10's, and its conduction-band bottom 0.15 eV above r²SCAN+rVV10's, whose gap is 0.26 eV with the supercell's settings. These values leave out spin–orbit coupling, which narrows the ground state's gap by 0.14 eV. Unless it is said below, a deep level stays put while those edges move, so its depth changes by that edge's shift.", "The level (0/−2) takes more than one electron at once, but there the charge −1 lies 0.06 eV higher, so near that a negative U isn't shown.", "At a charge of 0, it has 2 Te at 2.88 to 2.98 Å, 2 Se at 3.02 to 3.05 Å and 2 Ge at 3.21 to 3.32 Å, where Ge had 3 Te at 2.75 Å (of which 1 Te is now 3.87 Å away), and lies 1.0 Å off the site. At a charge of −2, it has 2 Ge at 2.81 to 3.09 Å, 2 Se at 2.92 to 3.22 Å and 2 Te at 3.07 to 3.39 Å, where Ge had 3 Te at 2.75 Å (of which 1 Te is now 4.03 Å away), and lies 1.2 Å off the site.", "These energies put the crystal 85 meV per atom above its competing phases of other formulas, so it is taken as level with them, which narrows the chemical potentials' range or fixes them.", "At a charge of −1 the defect can capture a hole from the valence-band top, which frees 0.28 eV. The atoms then move, by 5.1 amu^½ Å in mass-weighted distance, and give 0.30 eV to phonons, which is more than that, so it gives off no light. Of that relaxation, 0.02 eV is the correction for the cell's size, mostly for the ions' polarisation beyond it. The motion and its forces are only those within the cell. By the forces that set off that motion, the phonons' mean energy is 11 meV, and so the Huang–Rhys factor is 27. The two states' parabolas cross 0.00 eV up, which is the classical barrier to capture without light. Any error in HSE06's gap passes into these energies. This capture is at the level (0/−1), 0.28 eV above the valence-band top and 0.17 eV below the conduction-band bottom. That isn't among the levels above, since the state at a charge of −1 misses being stable by 0.06 eV where it comes nearest. In that state, with one unpaired electron and 56% of the atoms' spin on two Te, it has 2 Te at 3.00 to 3.16 Å, 2 Se at 3.00 to 3.13 Å and 2 Ge at 3.03 to 3.27 Å, where Ge had 3 Te at 2.75 Å (of which 1 Te is now 3.92 Å away), and lies 1.1 Å off the site. Stiff modes rule the phonons' mean energy, so the Huang–Rhys factor is a lower bound. In our tests in GaN, this method's emission peaks were 0.15 to 0.9 eV too low.", "That near the conduction-band bottom, and at so high a charge, (0/−2) may not lie in the gap at all, given the error of the correction for the cell's size.", "With the Fermi level at the valence-band top, the formation energy is 1.61 eV at a charge of +2. By these runs that charge is never stable, and in a larger cell the defect may not keep it.", "With the Fermi level less than 0.11 eV below the conduction-band bottom its energy is below zero, so it would form until it had pushed the Fermi level back. No growth is in equilibrium with so unstable a crystal. Its own atoms' chemical potentials are on average 0.09 eV higher than those that are used, and one element's may be many times that, which would shift the formation energies, but not the levels.", "The remaining notes are on the crystal's structure and ground state.", "Another structure of this formula, one from the Materials Project in space group R-3m, whose strongest bonds, judged by their lengths, form a three-dimensional network, lies 11 meV per atom below the crystal.", "In r²SCAN+rVV10, a gap as narrow as this crystal's is often half the real one, or less."]}, "run_times": {"this_property": ["Our DFT code, r²SCAN single point, 2 runs (4 atoms): 5 s (100 k-points) and 7 s (432 k-points) on 4 vCPUs (AMD EPYC).", "Our DFT code, r²SCAN single point with band energies, 6 runs (4 atoms, 256 k-points): from 6 s (bands at 23 k-points) to 10 s (bands at 152 k-points) on 4 vCPUs (AMD EPYC), summing to 45 s.", "Our DFT code, HSE06 single point with band energies (4 atoms, 196 k-points, bands at 6 k-points): 80 s on 16 vCPUs (AMD EPYC).", "Our DFT code, r²SCAN DFPT Γ-point phonons, permittivity and Born charges with their ground state (4 atoms, 256 k-points, 864-point k-mesh for the density and further k-points of its own for the field's response): 37 s on 16 vCPUs (AMD EPYC).", "pydefect, finite-size charge corrections, 18 runs: 2 to 3 s each on 4 vCPUs (AMD EPYC), summing to 48 s.", "Its runs, timed or not, include those on the perfect crystal, and any on an element, but not those behind its hull of competing phases."]}}